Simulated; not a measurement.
{"formula": "Ca3MgAg2", "space_group": "P4/mmm", "property": "Bader charges", "method": {"name": "r²SCAN, with Bader's analysis of the density", "program": "our DFT code", "known_error": "In our tests on over 100 crystals, our DFT code's and VASP's mean charges of an element differed by 0.01 e in the median, and by about 0.3 e at most, in perchlorates, where our DFT code's match a calculation with all the electrons."}, "notes": ["Sites are numbered by element in the order of the structure's list, and are given only where an element's atoms differ by 0.05 e or more.", "A Bader charge is not an oxidation state: in a salt it's usually smaller, and in an alloy it also counts how the atoms share the space.", "Our own script averages the atoms' charges, and gives any maximum of the density on a bond between two like atoms of a non-metal or metalloid to those atoms.", "Electrons between the atoms, as in an electride, count as an atom's unless the density has a maximum there."], "structure": {"cell": {"a": 3.694, "c": 11.925}, "sites": [["Ca", "1a", 0, 0, 0], ["Ca", "2g", 0, 0, 0.3079], ["Mg", "1d", 0.5, 0.5, 0.5], ["Ag", "2h", 0.5, 0.5, 0.1566]], "relaxed_in": "r²SCAN", "starting_structure": "a calculated one from the Alexandria database"}, "values": {"mean_charges_e": {"Ca": 1.29, "Mg": -0.94, "Ag": -1.46}, "charges_of_unlike_sites_e": {"Ca1": 1.34, "Ca2": 1.26}, "mean_basin_volumes_Å3": {"Ca": 16.2, "Mg": 40.6, "Ag": 36.8}}, "ground_state": {"method": "r²SCAN", "program": "our DFT code", "energy_above_hull_meV_per_atom": 48, "magnetic_order": "none"}, "run_times": {"this_property": ["Our DFT code, r²SCAN single point with Bader charges (6 atoms, 588 k-points): 13 s on 4 vCPUs (AMD EPYC)."]}}